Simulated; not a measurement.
{"formula": "C5H6BiCl4N", "space_group": "Cc", "property": "Seebeck coefficient against doping and temperature", "of": {"carriers": "electrons"}, "method": {"name": "Boltzmann equation at a constant relaxation time, on r²SCAN's bands with spin–orbit coupling and without rVV10", "program": "The DFT code and BoltzTraP2 26.3.1", "known_error": "In our only tests with gaps over 1 eV in r²SCAN, on three oxides and TiCoSb, whose gaps reach 2.2 eV, it fell short of all 14 measured coefficients, typically by a third. Our checks add no k-points between the lines that a note describes, so a value can occasionally be off by several times what they show, above all where many bands cross near an edge, as in a supercell."}, "notes": ["Each mass is that of one parabolic band with as many electrons and the same conductivity or Seebeck coefficient.", "The values without an axis are for grains of all orientations side by side. In so low a symmetry the axes are the conductivity's principal ones, which are found anew at each doping and temperature.", "While one sign of carrier conducts, the coefficient depends on how the relaxation time changes with energy, and not on its length. The second set of values has scattering in proportion to the density of states, which in doped crystals missed measurements by more, nearly always falling short, and sometimes had the wrong sign.", "The highest power factor is sought among the dopings of 10¹⁷ to 10²¹ per cm³ that give the coefficient the carriers' own sign, and leave the Fermi level within 0.5 eV of the gap.", "Doping only moves the Fermi level in the static crystal's bands, which is crude at 10²¹ per cm³. Phonon drag and polarons are left out, and whether the crystal can be so doped or so heated isn't calculated.", "The remaining notes are on the crystal's structure and ground state.", "Without spin–orbit coupling, the gap in r²SCAN+rVV10 of a compound of Pb, Bi or Po can be far wider than the real one, as it is in PbTe and Bi₂Te₃.", "With spin–orbit coupling a gap in r²SCAN+rVV10 is usually too narrow, so it needn't be nearer the real one than the gap without."], "values": {"net_doping_per_cm3": [1e+18, 1e+19, 1e+20, 1e+21], "seebeck_coefficient_microvolt_per_K": {"300 K": [-602, -405, -217, -61], "600 K": [-687, -489, -292, -102], "900 K": [-731, -532, -335, -141]}, "seebeck_coefficient_with_scattering_by_density_of_states_microvolt_per_K": {"300 K": [-524, -327, -139, -16], "600 K": [-625, -426, -231, -54], "900 K": [-682, -484, -286, -99]}, "seebeck_coefficient_by_axis_microvolt_per_K": {"best conducting": {"300 K": [-609, -412, -226, -71], "600 K": [-695, -497, -300, -108], "900 K": [-734, -536, -338, -141]}, "second": {"300 K": [-596, -399, -211, -50], "600 K": [-678, -480, -283, -94], "900 K": [-725, -526, -329, -136]}, "third": {"300 K": [-591, -394, -204, -38], "600 K": [-675, -476, -280, -94], "900 K": [-729, -531, -334, -148]}}, "conductivity_over_relaxation_time_1e18_per_ohm_m_s": {"300 K": [0.01, 0.1, 0.94, 5.8], "600 K": [0.0059, 0.059, 0.57, 4.0], "900 K": [0.0038, 0.038, 0.37, 2.9]}, "conductivity_over_relaxation_time_by_axis_1e18_per_ohm_m_s": {"best conducting": {"300 K": [0.016, 0.16, 1.5, 10], "600 K": [0.0098, 0.098, 0.95, 7.1], "900 K": [0.0065, 0.065, 0.63, 5.1]}, "second": {"300 K": [0.0088, 0.087, 0.8, 4.5], "600 K": [0.0048, 0.048, 0.45, 3.0], "900 K": [0.003, 0.03, 0.29, 2.2]}, "third": {"300 K": [0.006, 0.059, 0.54, 2.8], "600 K": [0.0031, 0.031, 0.29, 1.9], "900 K": [0.0019, 0.019, 0.19, 1.4]}}, "fermi_level_above_the_conduction_band_bottom_eV": {"300 K": [-0.12, -0.06, 0.01, 0.11], "600 K": [-0.31, -0.19, -0.07, 0.08], "900 K": [-0.52, -0.34, -0.16, 0.03]}, "conductivity_mass_in_electron_masses": {"300 K": [2.8, 2.8, 3.0, 4.8], "600 K": [4.8, 4.8, 5.0, 7.0], "900 K": [7.4, 7.4, 7.6, 9.8]}, "seebeck_mass_in_electron_masses": {"300 K": [2.3, 2.3, 2.4, 2.1], "600 K": [2.2, 2.2, 2.2, 1.9], "900 K": [2.1, 2.1, 2.1, 1.9]}, "highest_power_factor_over_relaxation_time_1e10_W_per_m_K2_s": {"300 K": 4.9, "600 K": 6.3, "900 K": 6.5}, "doping_at_that_power_factor_per_cm3": {"300 K": 2e+20, "600 K": 3e+20, "900 K": 5e+20}, "seebeck_coefficient_at_that_power_factor_microvolt_per_K": {"300 K": -160, "600 K": -190, "900 K": -195}, "gap_of_these_bands_eV": 3.0}, "structure": {"cell": {"a": 12.552, "b": 13.019, "c": 7.13, "beta": 118.15}, "sites": [["N", "4a", 0.0233, 0.1662, 0.0009], ["H", "4a", 0.0621, 0.2361, 0.0076], ["H", "4a", 0.0899, 0.0829, 0.5381], ["H", "4a", 0.1804, 0.0916, 0.0551], ["H", "4a", 0.2607, 0.4292, 0.4264], ["H", "4a", 0.3659, 0.2615, 0.4535], ["H", "4a", 0.3746, 0.4076, 0.9662], ["Bi", "4a", 0.4702, 0.0855, 0.9917], ["C", "4a", 0.037, 0.014, 0.5175], ["C", "4a", 0.0888, 0.0807, 0.028], ["C", "4a", 0.353, 0.4283, 0.454], ["C", "4a", 0.4086, 0.3353, 0.4674], ["C", "4a", 0.4174, 0.4814, 0.9776], ["Cl", "4a", 0.1033, 0.4098, 0.9301], ["Cl", "4a", 0.1093, 0.2832, 0.4515], ["Cl", "4a", 0.3275, 0.0729, 0.56], ["Cl", "4a", 0.3263, 0.2183, 0.009]], "relaxed_in": "r²SCAN+rVV10", "starting_structure": "a measured one from the Crystallography Open Database"}, "ground_state": {"method": "r²SCAN+rVV10", "program": "dft", "energy_above_hull_meV_per_atom": 131, "magnetic_order": "none"}, "notes_on_the_results": {"notes": ["The bands have a gap of 3.00 eV, against a gap of 3.26 eV without spin–orbit coupling.", "Within 0.3 eV of their bottom, the conduction bands have minima at the zone-boundary point k = (0, 1, 0) (one valley), at a point near k = (0.83, 0, −0.42) (2 valleys, in one spin–orbit branch, 0.21 eV higher) and at the zone-boundary point k = (0, 1, 0) (one valley, 0.29 eV higher). Here k is in the reciprocal axes of the conventional cell. Valleys with a barrier of under 15 meV between them count as one. Where the coupling parts the spins, a valley that is named for a point may lie beside it. Where two bands cross, the interpolation can make the crossing look like a valley.", "The sums count the calculated bands' states within 1.2 eV of the band edges, with BoltzTraP2's limit on the Fermi function's argument (fd._FD_XMAX) set to 60. For the second set, our script finds the mean squared velocity at each energy in bins of 0.005 meV, on up to eight randomly shifted k-meshes.", "BoltzTraP2 interpolated the bands from 1,445 k-points that symmetry leaves distinct, and misses further points near the edges by about 1 meV. The crystal's lattice planes lie up to 8.4 Å apart, so each k-point near a band edge was put on a line of 16 across the zone, at right angles to those planes. As a check, the sums were repeated with lines of half as many, with other random shifts. That changes the given tables of Seebeck coefficients and conductivities by 2% or less, with a coefficient's size taken as at least 86 μV/K and at most 500."]}, "run_times": {"this_property": ["r²SCAN single point (34 atoms, 18 k-points): 16 s on 4 vCPUs (Intel Xeon).", "r²SCAN single point (34 atoms, 72 k-points): 17 s on 16 vCPUs (Intel Xeon).", "r²SCAN single point with band energies, 2 runs (34 atoms, 18 k-points): 16 s (bands at 18 k-points) and 18 s (bands at 68 k-points) on 16 vCPUs.", "r²SCAN+SOC single point with band energies, 2 runs (34 atoms, 18 k-points): 90 s (bands at 109 k-points) and 1.9 min (bands at 26 k-points) on 16 vCPUs.", "r²SCAN+SOC single point with band energies, 6 runs (34 atoms, 18 k-points, bands at 224 k-points): 8.2 to 31 min each on 16 vCPUs (Intel Xeon), summing to 96 min.", "BoltzTraP2, band interpolation and Boltzmann transport, 2 runs (34 atoms, 30 bands): 33 s (701 irreducible k-points) and 60 s (1,445 irreducible k-points) on 4 vCPUs (AMD EPYC).", "BoltzTraP2, band interpolation and search for valleys (34 atoms, 30 bands, 107 irreducible k-points): 2 s on 4 vCPUs (Intel Xeon).", "Together these used 27 vCPU-hours."]}}